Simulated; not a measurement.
{"property": "formation energy and charge levels of a defect in a 2D semiconductor or insulator", "host": "monolayer HfS₂ (1T)", "formula": "HfS2", "defect": "Re on a site of Hf beside O on a site of S", "symbol": "Re_Hf–O_S", "series": ["Atoms on a site of Hf, beside O on a site of S, in monolayer HfS₂, with what is put in changing", "Monolayers with Re on the site of a cation beside O on the site of an anion, with the host changing"], "method": "Plane-wave PAW DFT in our DFT code, on a free-standing monolayer that repeats only in its plane, with no symmetry and no vibrations. r²SCAN+rVV10 made 76 rough relaxations in a cell of 36 sites at one k-point, from different sites, remade bonds, random moves and net spins, and from the lowest neutral shapes among 120 relaxations in a learned potential. The search had no starts from the learned potential PET-MAD. In 3,051 other cases its starts gave a neutral form over 0.1 eV (4% of a typical gap) below the other first starts' in 1.0%, and such a form of another defect in 2.4%. That test covered only neutral states. r²SCAN+rVV10 relaxed the lowest few at each charge in the main cell of 108 sites at Γ, and HSE06, which has no dispersion here, relaxed the lowest few of those, and each charge's shape at the next. r²SCAN+rVV10 also tried HSE06's lowest. rev-vdW-DF2 relaxed only r²SCAN+rVV10's lowest, or failing that HSE06's. Each of these three functionals has its own lattice, which is held. Forces were brought under 0.025 eV/Å. The charges from −2 to +2 were tried. The screened hybrid is a single point on HSE06's structure. It is r²SCAN with a share of exact exchange that follows the sheet's calculated screening, from 10% at short range to 100% at long range. Spin–orbit coupling is only in the values that name it, which are single points with any moment along the normal. Each listed charge's lowest state in the main cell was tested by our DFT code's search for lower electronic states. A charged cell is corrected to a lone defect by our own form of the dielectric-slab correction (after Komsa and others, Phys. Rev. X 4, 031044), with r²SCAN+rVV10's static polarisabilities and the far atoms' potentials.", "lab_check_and_known_error": "This kind missed its lab check for levels, sites and ionisation energies, and passed it for the type of doping. The levels were measured by tunnelling in Mo and W dichalcogenides on substrates, while these sheets are free, and are themselves uncertain by 0.1 to 0.35 eV. With spin–orbit shifts added, HSE06's one-electron levels missed 21 measured depths by 0.30 eV on average (14% of the gap, against a mark of 10%), mostly by being shallower, and ordered 87% of clearly different pairs rightly. Its charge transition levels missed 12 by 0.29 eV (15%), the screened hybrid's by 0.27 (14%), and both ordered only 55% rightly. HSE06 had the measured type of doping in 24 of 26 cases, and the site, shape or spin in 10 of 14, some of them measured on thicker crystals, and two hosts' ionisation energies missed by 3% on average. Before doubtful measurements were set aside those were 25 of 29, 10 of 15 and, for three hosts, 6%. No formation energy was checked against a measurement. In r²SCAN+rVV10, and mostly in Mo and W dichalcogenides, a cell about twice as large moved formation energies and levels by 0.02 eV on average (under 1% of the mean energy or gap), though a shallow carrier's can move by 0.2. In that functional VASP repeated 49 formation energies to 0.02 eV on average (0.7% of their mean size), and 99 levels to under 0.01 eV (0.3% of the gap). In 59 cases from across this kind, a search with three times the starts found an HSE06 state that was over 0.1 eV lower (4% of a typical gap) at 10 of 195 charges, by up to 0.85 eV, though at none in a Mo or W dichalcogenide.", "definitions": "A defect counts as named while its guests stay near their sites and no other atom leaves its own by most of a bond. Other defects of the same atoms, such as swaps, weren't searched in full. Charge transition levels are thermodynamic, between the lowest shapes and spins found at each charge, and include the weakly screened energy of charging a sheet in vacuum. Of the band gaps, only the screened hybrid's and G₀W₀'s have that energy too, so a level just beyond another method's edge (a negative depth) can be inside a free sheet's gap. The screened hybrid's depths can be a few tenths of an eV too large, as its gap is mostly wider than G₀W₀'s and lacks spin–orbit coupling. A substrate or a dielectric would narrow the gap, and make donors and acceptors shallower. A carrier spreads over the cell if its mean weight on the outer half of the atoms is over 60% of that on all. A charge that is only such a carrier isn't counted, and a method that doesn't hold a charge has no value for its levels. A defect that is positive at mid-gap acts as a donor, and one that is negative as an acceptor, while a neutral one may still be a deep trap. There two charges are given where a level lies within 0.1 eV, and a neutral defect's spread carrier counts as given up. The screening length is 2π times the in-plane polarisability. One-electron levels are Kohn–Sham eigenvalues above that method's valence band, aligned by the far atoms with no charge correction. They're among the ten bands on either side of the last filled one, less those that spread over the cell. Without spin or spin–orbit coupling each holds two electrons. HSE06's solid reservoirs have r²SCAN+rVV10's cells, which are scaled to its own minimum unless they hold layers, chains or molecules. In a limit that is rich in one of the host's elements, the monolayer sets the other's, and no further compound is considered. A method in which the monolayer is unstable against its elements has no such limits. Heights count from the bent sheet, and nearest atoms are in Å from the defect's middle, with z along the normal. Moments are Hirshfeld's. A small v is a vacancy.", "notes": ["HSE06 suits metals poorly, so its formation energies that rest on metallic Re are less sure, though the levels don't rest on that. In HSE06, r²SCAN+rVV10 and rev-vdW-DF2 that metal has a cohesion of about 6.8, 8.0 and 8.1 eV an atom.", "In HSE06 the charge +2 is stable over less than 0.15 eV, which is within the method's error.", "In HSE06 and the screened hybrid the charge +1 is stable over less than 0.15 eV, which is within the method's error."], "host_values": {"lattice_constants_Å": {"HSE06": [3.649], "r²SCAN+rVV10": [3.633], "rev-vdW-DF2": [3.629]}, "bonds_in_HSE06_Å": {"Hf–S": [2.55]}, "band_gap_eV": {"HSE06": 2.18, "screened hybrid": 3.05, "r²SCAN+rVV10": 1.63, "rev-vdW-DF2": 1.22, "r²SCAN+rVV10 with spin–orbit coupling": 1.56, "G₀W₀ from r²SCAN, on HSE06's structure": 3.04}, "valence_band_from_the_vacuum_eV": {"HSE06": -7.06, "screened hybrid": -7.5, "r²SCAN+rVV10": -6.71, "rev-vdW-DF2": -6.52, "r²SCAN+rVV10 with spin–orbit coupling": -6.64}, "static_screening_length_in_r²SCAN+rVV10_Å": 101.8, "carriers_trapped_by_the_perfect_sheet": {"about": "In the same cells and methods, the sheet with no defect was searched for a pair of holes or of electrons that traps itself, from joined atoms and broken bonds, and in HSE06 for a single carrier, from a few distortions. A positive depth means that they are lower trapped than in the band, and a negative one that the state is metastable. No barrier to trapping was calculated, and none of this was checked against a measurement.", "states": [{"carriers": "two holes", "structure_in_HSE06": "Of the host's atoms, these have drawn together: S–S from 3.65 to 2.09 Å. Of the host's atoms, these have drawn apart: Hf–S from 2.55 to 3.66 Å (×2). The sheet bends by 0.2 Å across the cell.", "transition": "(+2/0)", "above_the_valence_band_eV": {"HSE06": -0.27, "screened hybrid": 0.06, "r²SCAN+rVV10": -0.7}}]}, "formation_energy_eV_per_formula_unit": {"HSE06": -5.32, "r²SCAN+rVV10": -5.21, "rev-vdW-DF2": -4.72}}, "formation_energy_when_neutral_eV": {"from hcp Re, O₂ gas, hcp Hf and α-S": {"HSE06": 2.81, "r²SCAN+rVV10": 2.82, "rev-vdW-DF2": 2.7}, "on the two limits": "They are lower bounds, since a guest's own compounds with the host's elements may form first, which can raise them by several eV.", "Hf-rich, with Re from hcp Re and O from O₂ gas": {"HSE06": 0.15, "r²SCAN+rVV10": 0.21, "rev-vdW-DF2": 0.34}, "S-rich, with Re from hcp Re and O from O₂ gas": {"HSE06": -2.51, "r²SCAN+rVV10": -2.39, "rev-vdW-DF2": -2.01}}, "energy_to_part_it_into_its_two_neutral_defects_eV": {"HSE06": -0.5, "r²SCAN+rVV10": -0.49, "rev-vdW-DF2": -0.5}, "charge_with_the_Fermi_level_at_mid_gap": {"HSE06": "0", "screened hybrid": "0", "r²SCAN+rVV10": "0", "rev-vdW-DF2": "0"}, "charges_stable_within_the_gap": {"HSE06": [2, 1, 0, -1], "screened hybrid": [2, 1, 0, -1, -2]}, "charge_transition_levels": [{"transition": "(+2/+1)", "from_the_vacuum_eV": {"HSE06": -6.98, "screened hybrid": -7.01, "r²SCAN+rVV10": -6.86, "rev-vdW-DF2": -6.66, "r²SCAN+rVV10 with spin–orbit coupling": -6.86}, "above_the_valence_band_eV": {"HSE06": 0.08, "screened hybrid": 0.49, "r²SCAN+rVV10": -0.15, "rev-vdW-DF2": -0.15, "r²SCAN+rVV10 with spin–orbit coupling": -0.22}, "below_the_conduction_band_eV": {"HSE06": 2.1, "screened hybrid": 2.57, "r²SCAN+rVV10": 1.78, "rev-vdW-DF2": 1.37, "r²SCAN+rVV10 with spin–orbit coupling": 1.79}}, {"transition": "(+1/0)", "from_the_vacuum_eV": {"HSE06": -6.86, "screened hybrid": -6.86, "r²SCAN+rVV10": -6.69, "rev-vdW-DF2": -6.42, "r²SCAN+rVV10 with spin–orbit coupling": -6.67}, "above_the_valence_band_eV": {"HSE06": 0.2, "screened hybrid": 0.63, "r²SCAN+rVV10": 0.02, "rev-vdW-DF2": 0.1, "r²SCAN+rVV10 with spin–orbit coupling": -0.03}, "below_the_conduction_band_eV": {"HSE06": 1.98, "screened hybrid": 2.42, "r²SCAN+rVV10": 1.6, "rev-vdW-DF2": 1.12, "r²SCAN+rVV10 with spin–orbit coupling": 1.59}}, {"transition": "(0/-1)", "from_the_vacuum_eV": {"HSE06": -5.14, "screened hybrid": -5.16, "r²SCAN+rVV10": -5.19, "rev-vdW-DF2": -5.45, "r²SCAN+rVV10 with spin–orbit coupling": -5.19}, "above_the_valence_band_eV": {"HSE06": 1.91, "screened hybrid": 2.34, "r²SCAN+rVV10": 1.52, "rev-vdW-DF2": 1.07, "r²SCAN+rVV10 with spin–orbit coupling": 1.45}, "below_the_conduction_band_eV": {"HSE06": 0.27, "screened hybrid": 0.72, "r²SCAN+rVV10": 0.11, "rev-vdW-DF2": 0.15, "r²SCAN+rVV10 with spin–orbit coupling": 0.11}}, {"transition": "(-1/-2)", "from_the_vacuum_eV": {"HSE06": -4.79, "screened hybrid": -4.84, "r²SCAN+rVV10": -4.84, "rev-vdW-DF2": -5.1, "r²SCAN+rVV10 with spin–orbit coupling": -4.84}, "above_the_valence_band_eV": {"HSE06": 2.26, "screened hybrid": 2.66, "r²SCAN+rVV10": 1.87, "rev-vdW-DF2": 1.42, "r²SCAN+rVV10 with spin–orbit coupling": 1.8}, "below_the_conduction_band_eV": {"HSE06": -0.08, "screened hybrid": 0.4, "r²SCAN+rVV10": -0.25, "rev-vdW-DF2": -0.19, "r²SCAN+rVV10 with spin–orbit coupling": -0.24}}], "agreement_of_the_methods": "HSE06, r²SCAN+rVV10 and rev-vdW-DF2 agree on the sign of the formation energy from the elements, and span 0.12 eV, or 4% of the largest. HSE06, screened hybrid, r²SCAN+rVV10 and rev-vdW-DF2 agree on its charge at mid-gap. From the vacuum, the 4 functionals' (+2/+1) levels span 0.35 eV, or 16% of HSE06's gap. From the vacuum, the 4 functionals' (+1/0) levels span 0.44 eV, or 20% of HSE06's gap. From the vacuum, the 4 functionals' (0/-1) levels span 0.31 eV, or 14% of HSE06's gap. From the vacuum, the 4 functionals' (-1/-2) levels span 0.31 eV, or 14% of HSE06's gap.", "states": [{"charge": 2, "method": "HSE06", "net_spin_μB": 1, "structure": "One Re lies 0.46 Å along the normal and 0.47 Å sideways from a site of Hf, with 5 S at 2.13, 2.31 (×2) and 2.34 (×2) Å and 4 Hf at 3.49 (×2) and 3.75 (×2) Å. One O lies 0.43 Å inwards and 0.43 Å sideways from a site of S, with 2 Hf at 1.94 Å. Around a taken site of Hf, S–S has closed from 3.65 to 3.08 Å. The two sites are 2.55 Å apart. Of the host's atoms, these have drawn together: Hf–Hf from 3.65 to 3.28 Å. The Re and the O are 3.37 Å apart.", "largest_moments_μB": ["Re 0.74", "S 0.06", "S 0.06"], "Bader_charges_e": ["Re +1.47", "O -1.24"], "one_electron_levels_in_the_gap_eV": {"HSE06": ["1.26: up, empty, 54% on S, 35% on Re, 11% on Hf", "1.32: up, empty, 55% on S, 35% on Re, 10% on Hf", "1.40: down, empty, 51% on Re, 38% on S, 11% on Hf", "1.50: down, empty, 50% on S, 36% on Re, 13% on Hf", "1.55: down, empty, 51% on S, 36% on Re, 13% on Hf"], "r²SCAN+rVV10 with spin–orbit coupling": ["0.57: empty", "0.61: empty", "0.72: empty", "0.94: empty", "0.97: empty"]}, "charge_correction_eV": 1.89, "nearest_atoms": ["Re 0.00 -1.50 -0.48", "O 0.00 1.50 1.05", "Hf 1.64 2.17 0.24", "Hf -1.64 2.17 0.24", "S 0.00 -3.23 -1.72", "S 1.54 -2.01 1.22", "S -1.54 -2.01 1.22", "S 1.61 -0.07 -1.30", "S -1.61 -0.07 -1.31", "S 0.00 3.22 -1.42", "S -1.80 4.32 1.49", "S 1.80 4.32 1.49", "Hf 1.96 -4.34 0.09", "Hf -1.96 -4.34 0.08", "S 3.58 1.02 1.47", "S -3.58 1.02 1.45", "Hf 3.69 -1.03 0.01", "Hf -3.69 -1.03 -0.01"]}, {"charge": 1, "method": "HSE06", "net_spin_μB": 2, "structure": "One Re lies 0.34 Å along the normal and 0.36 Å sideways from a site of Hf, with 5 S at 2.19, 2.33 (×2), 2.40 and 2.44 Å and 5 Hf at 3.46, 3.49, 3.65, 3.70 and 3.89 Å. One O lies 0.48 Å inwards and 0.37 Å sideways from a site of S, with 2 Hf at 1.95 Å. Around a taken site of Hf, S–S has closed from 3.65 to 3.21 Å. The two sites are 2.54 Å apart. Of the host's atoms, these have drawn together: Hf–Hf from 3.65 to 3.28 Å. The Re and the O are 3.13 Å apart.", "largest_moments_μB": ["Re 1.38", "S 0.12", "S 0.11", "S 0.09"], "Bader_charges_e": ["Re +1.43", "O -1.25"], "one_electron_levels_in_the_gap_eV": {"HSE06": ["0.12: up, filled, 69% on S, 23% on Re, 7% on Hf", "1.27: up, empty, 52% on S, 36% on Re, 11% on Hf", "1.73: down, empty, 45% on S, 37% on Re, 17% on Hf", "1.82: down, empty, 42% on Re, 38% on S, 20% on Hf", "1.88: down, empty, 41% on S, 35% on Re, 24% on Hf"], "r²SCAN+rVV10 with spin–orbit coupling": ["0.13: filled", "0.59: empty", "0.99: empty", "1.16: empty", "1.25: empty"]}, "charge_correction_eV": 0.48, "nearest_atoms": ["Re -0.01 -1.42 -0.35", "O 0.01 1.42 0.97", "Hf 1.63 2.09 0.11", "Hf -1.66 2.12 0.23", "S -0.04 -3.23 -1.59", "S 1.56 -1.97 1.28", "S -1.66 -0.06 -1.28", "S -1.65 -2.11 1.32", "S 1.65 -0.09 -1.45", "S -0.05 3.21 -1.46", "S 1.80 4.24 1.42", "S -1.80 4.28 1.49", "Hf -1.92 -4.28 0.04", "Hf 1.89 -4.32 0.08", "S -3.60 1.02 1.50", "S 3.57 1.01 1.39", "Hf 3.61 -1.02 -0.10", "Hf -3.66 -1.07 0.07"], "next_states_found": [{"higher_by_eV": {"HSE06": 0.14}, "net_spin_μB": 2, "structure": "One Re lies 0.08 Å sideways from a site of Hf, with 1 O at 1.99 Å, 5 S at 2.35, 2.38, 2.41, 2.49 and 2.51 Å and 6 Hf at 3.48 (×2), 3.63, 3.65 and 3.71 (×2) Å. One O lies 0.84 Å inwards and 0.12 Å sideways from a site of S, with 1 Re at 1.99 Å and 2 Hf at 2.16 Å. The two sites are 2.55 Å apart. The Re and the O are 1.99 Å apart."}]}, {"charge": 0, "method": "HSE06", "net_spin_μB": 3, "structure": "One Re lies 0.15 Å along the normal from a site of Hf, with 1 O at 2.22 Å, 5 S at 2.39, 2.44 (×2) and 2.46 (×2) Å and 6 Hf at 3.47 (×2), 3.60 (×2) and 3.64 (×2) Å. One O lies 0.75 Å inwards from a site of S, with 2 Hf at 2.05 Å and 1 Re at 2.22 Å. The two sites are 2.54 Å apart. The Re and the O are 2.22 Å apart.", "largest_moments_μB": ["Re 2.25", "S 0.10", "S 0.09", "S 0.09", "S 0.08", "S 0.08", "O 0.05"], "Bader_charges_e": ["Re +1.52", "O -1.29"], "one_electron_levels_in_the_gap_eV": {"HSE06": ["2.09: down, empty, 40% on Hf, 39% on S, 20% on Re"], "r²SCAN+rVV10 with spin–orbit coupling": ["0.07: filled", "1.39: empty", "1.47: empty", "1.54: empty"]}, "nearest_atoms": ["Re 0.00 -1.03 -0.23", "O 0.00 1.03 0.59", "Hf 1.68 1.99 -0.07", "Hf -1.69 2.00 -0.07", "S 1.68 -1.98 1.30", "S -1.68 -1.98 1.30", "S 0.00 -3.07 -1.47", "S -1.78 -0.07 -1.59", "S 1.78 -0.07 -1.59", "S 0.00 3.20 -1.57", "S -1.79 4.12 1.36", "S 1.79 4.12 1.36", "S -3.56 1.03 1.35", "S 3.56 1.03 1.35", "Hf -3.60 -1.06 -0.09", "Hf 3.60 -1.06 -0.10", "Hf 1.82 -4.18 -0.01", "Hf -1.81 -4.18 -0.01"]}, {"charge": -1, "method": "HSE06", "net_spin_μB": 2, "structure": "One Re lies 0.11 Å along the normal from a site of Hf, with 1 O at 2.25 Å, 5 S at 2.39 and 2.49 (×4) Å and 6 Hf at 3.42 (×2), 3.47 (×2) and 3.60 (×2) Å. One O lies 0.73 Å inwards from a site of S, with 2 Hf at 2.04 Å and 1 Re at 2.25 Å. The two sites are 2.55 Å apart. The Re and the O are 2.24 Å apart.", "largest_moments_μB": ["Re 1.61", "S 0.10"], "Bader_charges_e": ["Re +1.28", "O -1.29"], "one_electron_levels_in_the_gap_eV": {"HSE06": ["0.16: up, filled, 53% on S, 36% on Re, 9% on Hf", "0.21: up, filled, 45% on S, 44% on Re, 8% on Hf", "0.54: up, filled, 48% on Re, 40% on S, 11% on Hf", "1.16: down, filled, 48% on Re, 35% on S, 16% on Hf"], "r²SCAN+rVV10 with spin–orbit coupling": ["0.19: filled", "0.29: filled", "0.55: filled", "1.05: filled", "1.51: empty"]}, "charge_correction_eV": 0.47, "nearest_atoms": ["Re 0.00 -1.05 -0.18", "O 0.00 1.05 0.61", "Hf 1.67 1.99 -0.09", "Hf -1.67 1.99 -0.10", "S 1.68 -2.02 1.38", "S -1.67 -2.02 1.39", "S 0.00 -3.09 -1.43", "S -1.74 -0.04 -1.63", "S 1.75 -0.04 -1.63", "S 0.00 3.23 -1.59", "Hf -3.42 -1.06 -0.10", "Hf 3.43 -1.06 -0.10", "S 3.53 1.03 1.35", "S -3.52 1.03 1.35", "S -1.78 4.13 1.35", "S 1.79 4.13 1.35", "Hf 1.79 -4.17 0.04", "Hf -1.79 -4.17 0.04"], "next_states_found": [{"higher_by_eV": {"HSE06": 0.04}, "net_spin_μB": 2, "structure": "One Re lies 0.13 Å along the normal and 0.12 Å sideways from a site of Hf, with 5 S at 2.39, 2.46 (×2), 2.47 and 2.49 Å, 1 O at 2.41 Å and 6 Hf at 3.29, 3.53 (×3), 3.55 and 3.61 Å. One O lies 0.67 Å inwards from a site of S, with 2 Hf at 2.01 Å and 1 Re at 2.41 Å. The two sites are 2.55 Å apart. The Re and the O are 2.41 Å apart."}]}, {"charge": -2, "method": "HSE06", "net_spin_μB": 1, "structure": "One Re lies 0.06 Å along the normal and 0.50 Å sideways from a site of Hf, with 5 S at 2.38, 2.40 (×2) and 2.51 (×2) Å and 4 Hf at 3.01 (×2) and 3.54 (×2) Å. One O lies 0.51 Å inwards and 0.32 Å sideways from a site of S, with 2 Hf at 1.95 Å. The two sites are 2.55 Å apart. Of the host's atoms, these have drawn together: Hf–Hf from 3.65 to 3.28 Å. The Re and the O are 3.09 Å apart.", "largest_moments_μB": ["Re 0.76", "S 0.06", "S 0.06"], "Bader_charges_e": ["Re +0.91", "O -1.25"], "one_electron_levels_in_the_gap_eV": {"HSE06": ["0.43: up, filled, 47% on Re, 41% on S, 11% on Hf", "0.65 (×2): up, filled, 42% on S, 39% on Re, 18% on Hf", "0.88 (×2): down, filled, 40% on Re, 38% on S, 22% on Hf", "2.11: down, empty, 41% on Hf, 39% on S, 20% on Re"], "r²SCAN+rVV10 with spin–orbit coupling": ["0.38: filled", "0.49: filled", "0.62: filled", "0.74: filled", "0.90: filled", "1.41: empty"]}, "charge_correction_eV": 1.86, "nearest_atoms": ["Re 0.00 -1.46 -0.06", "O 0.00 1.46 0.94", "Hf -1.64 2.09 0.08", "Hf 1.64 2.09 0.08", "S -1.66 -0.08 -1.34", "S 1.66 -0.08 -1.34", "S 0.00 -3.19 -1.70", "S 1.74 -2.03 1.50", "S -1.74 -2.03 1.50", "Hf 1.68 -3.96 -0.06", "Hf -1.69 -3.96 -0.06", "S 0.00 3.27 -1.51", "S -1.80 4.30 1.41", "S 1.80 4.30 1.41", "Hf 3.51 -0.98 0.02", "Hf -3.51 -0.98 0.02", "S 3.57 1.13 1.45", "S -3.58 1.13 1.45"]}], "run_times": ["r²SCAN+rVV10 single point in our DFT code (36 atoms): 14 s on 4 vCPUs (AMD EPYC).", "r²SCAN+rVV10 rough relaxations of the search, up to eight in turn, in our DFT code, 20 runs (36 atoms): 73 to 1,615 s each on 4 vCPUs (AMD EPYC 9755).", "relaxations with a learned potential, and not DFT (36 atoms): 7 s on one shared H100.", "r²SCAN+rVV10 single point in our DFT code, 7 runs (108 atoms): 45 to 281 s each on 16 vCPUs (AMD EPYC, AMD EPYC 9755, Intel Xeon 6975P-C).", "r²SCAN+rVV10 relaxation in our DFT code, 8 runs (108 atoms): 215 to 612 s each on 16 vCPUs (AMD EPYC 9755).", "HSE06 single point in our DFT code (108 atoms): 14 s on one H200.", "HSE06 relaxation in our DFT code, 15 runs (108 atoms): 21 to 106 s each on one H100.", "HSE06 search for a lower electronic state in our DFT code, 5 runs (108 atoms): 45 to 79 s each on one H100.", "r²SCAN+rVV10 search for a lower electronic state in our DFT code, 5 runs (108 atoms): 505 to 838 s each on 16 vCPUs (AMD EPYC 9755, Intel Xeon 6975P-C).", "screened hybrid single point in our DFT code (108 atoms): 819 s on 16 vCPUs (AMD EPYC).", "screened hybrid single point with a search for a lower electronic state in our DFT code, 5 runs (108 atoms): 141 to 200 s each on one H100.", "rev-vdW-DF2 single point in our DFT code (108 atoms): 36 s on 16 vCPUs (AMD EPYC).", "rev-vdW-DF2 relaxation with a search for a lower electronic state in our DFT code, 5 runs (108 atoms): 505 to 717 s each on 16 vCPUs (AMD EPYC 9755).", "r²SCAN+rVV10 spin–orbit single point in our DFT code (108 atoms): 107 s on 32 vCPUs (AMD EPYC).", "r²SCAN+rVV10 spin–orbit single point with a search for a lower electronic state in our DFT code, 5 runs (108 atoms): 42 to 47 s each on one H100."]}